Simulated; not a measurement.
{"formula": "V2MoRh", "space_group": "P4/mmm", "property": "Bader charges", "method": {"name": "r²SCAN, with Bader's analysis of the density", "program": "our DFT code", "known_error": "In our tests on over 100 crystals, our DFT code's and VASP's mean charges of an element differed by 0.01 e in the median, and by about 0.3 e at most, in perchlorates, where our DFT code's match a calculation with all the electrons."}, "notes": ["A Bader charge is not an oxidation state: in a salt it's usually smaller, and in an alloy it also counts how the atoms share the space.", "Our own script averages the atoms' charges, and gives any maximum of the density on a bond between two like atoms of a non-metal or metalloid to those atoms.", "Electrons between the atoms, as in an electride, count as an atom's unless the density has a maximum there."], "caution": "The crystal's structure or ground state is in some doubt; see the notes after the results.", "structure": {"cell": {"a": 4.287, "c": 3.03}, "sites": [["V", "2e", 0, 0.5, 0.5], ["Mo", "1a", 0, 0, 0], ["Rh", "1c", 0.5, 0.5, 0]], "relaxed_in": "r²SCAN", "starting_structure": "a calculated one from the Alexandria database"}, "values": {"mean_charges_e": {"V": 0.92, "Mo": -0.45, "Rh": -1.38}, "mean_basin_volumes_Å3": {"V": 10.1, "Mo": 17.0, "Rh": 18.5}}, "ground_state": {"method": "r²SCAN", "program": "our DFT code", "energy_above_hull_meV_per_atom": 47, "magnetic_order": "ferrimagnetic"}, "notes_on_the_results": {"notes": ["The remaining notes are on the crystal's structure and ground state.", "DFT often gives a metal weak moments that the real one lacks, so this one's may not be real."]}, "run_times": {"this_property": ["Our DFT code, r²SCAN single point with Bader charges (4 atoms, 3,630 k-points, spin-polarised): 2.4 min on 4 vCPUs (Intel Xeon)."]}}